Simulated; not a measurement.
{"formula": "La2Zr2O7", "space_group": "Cmc2_1", "property": "effective masses", "method": {"name": "r²SCAN without spin–orbit coupling or phonons, as the bare bands' conductivity masses, averaged over each edge's carriers at 300 K", "program": "The DFT code and BoltzTraP2 26.3.1", "known_error": "We have no test on bands as narrow as its holes', whose masses depend strongly on the functional, and whose real carriers often hop as small polarons, while in our tests the electrons' masses of 12 semiconductors were 8% off HSE06's."}, "notes": ["A carrier's mass is the harmonic mean over directions.", "The distance to the next band is the least at one k-point, among the states within 0.1 eV of the edge.", "Coordinates of k are in the reciprocal axes of the conventional cell.", "The remaining notes are on the crystal's structure and ground state.", "The gap in r²SCAN is typically 20 to 30% too narrow, by our tests."], "values": {"electron_mass_mₑ": 1.6, "electron_masses_by_direction_mₑ": {"along a": 0.64, "along b": 4.8, "along c": 5.9}, "electron_density_of_states_mass_mₑ": 2.1, "effective_density_of_conduction_states_at_300_K_per_cm3": 7.6e+19, "conduction_bottom_at": "Γ", "distance_to_the_next_conduction_band_eV": 0.29, "hole_mass_mₑ": 6.5, "hole_masses_by_direction_mₑ": {"along c": 3.1, "along b": 12, "along a": 18}, "hole_density_of_states_mass_mₑ": 12, "effective_density_of_valence_states_at_300_K_per_cm3": 1e+21, "valence_top_at": "zone-boundary point k = (0, 1, 0)", "distance_to_the_next_valence_band_eV": 0.0}, "structure": {"cell": {"a": 4.087, "b": 27.558, "c": 5.79}, "sites": [["La", "4a", 0, 0.0566, 0], ["La", "4a", 0, 0.2161, 0.4416], ["Zr", "4a", 0, 0.3423, 0.4534], ["Zr", "4a", 0, 0.4461, 0.9679], ["O", "4a", 0, 0.0415, 0.4389], ["O", "4a", 0, 0.1483, 0.9399], ["O", "4a", 0, 0.2849, 0.6849], ["O", "4a", 0, 0.2898, 0.195], ["O", "4a", 0, 0.3901, 0.7405], ["O", "4a", 0, 0.4114, 0.2746], ["O", "4a", 0, 0.4861, 0.6374]], "relaxed_in": "r²SCAN", "starting_structure": "a guess, made by putting other elements into another crystal's structure, and relaxing or resizing it with learned potentials"}, "ground_state": {"method": "r²SCAN", "program": "dft", "energy_above_hull_meV_per_atom": 70, "magnetic_order": "none"}, "notes_on_the_results": {"notes": ["The valence band comes within 0.02 eV of its top at Γ too.", "The remaining notes are on the crystal's structure and ground state.", "The crystal lies 70 meV per atom above another structure of this formula, a measured one (COD 2002248) in space group Fd-3m."]}, "run_times": {"this_property": ["r²SCAN single point with band energies, 5 runs (22 atoms, 40 k-points): from 16 s (bands at 43 k-points) to 48 s (bands at 320 k-points) on 16 vCPUs (AMD EPYC), summing to 3.0 min.", "r²SCAN single point with band energies (22 atoms, 40 k-points, bands at 1 k-point): 20 s on 4 vCPUs (AMD EPYC).", "BoltzTraP2, band interpolation and Boltzmann transport (22 atoms, 11 bands, 468 irreducible k-points): 6 s on 4 vCPUs (AMD EPYC).", "Together these used 50 vCPU-minutes."]}}